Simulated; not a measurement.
{"formula": "Ga7BN8", "space_group": "Cm", "property": "core-level shift in X-ray photoemission", "of": {"line": "Ga 2p", "reference": "gallium, in space group 64"}, "method": {"name": "r²SCAN without spin–orbit coupling, with a core electron taken out of one atom in a supercell of 64 atoms, and the valence electrons relaxed (ΔSCF). Our own script subtracts the reference crystal's result", "program": "VASP 6.6.1, with our DFT code and pydefect 0.10.1 for a charged supercell's images", "known_error": "In our tests on 31 lines of mostly covalent crystals with a gap and no oxygen or halogen, it missed the measured shifts by 0.3 eV on average, usually too high, and by about 0.9 in diamond, AlN and ZnS, while in ionic oxides most shifts were about 1 eV too high."}, "notes": ["The hole leaves the supercell charged. The screening part includes a correction of +0.44 eV for its periodic images, with the electrons' permittivity of 5.4 to 5.5 that our DFT code gives in r²SCAN.", "Counted from the valence band's top, as the known error's measurements of such crystals are too, a shift tells as much of that top as of the atom's charge. Counted from the Fermi level, as most spectra are, the line would lie higher by up to that top's real distance from the conduction band. The top is r²SCAN's, whose error differs between kinds of state, so a small shift between two crystals with unlike tops may be the functional's.", "The sites of Ga are numbered as the structure lists them, and a value without a site is the mean over its atoms.", "A positive shift is a higher binding energy than the reference's. The initial-state part is from the level's depth in the ground state, and the screening part is positive where the hole is screened less well than in the reference. Satellites, vibrations and surfaces are left out.", "The level's depth is from the crystal's own cell, and the screening part from two runs of the supercell with the same settings, with the hole and without. There the hole's atom is a species of its own, and the others may have softer PAW files.", "The reference was calculated at its measured structure.", "The remaining notes are on the crystal's structure and ground state.", "The gap in r²SCAN is typically 20 to 30% too narrow, by our tests."], "structure": {"cell": {"a": 10.127, "b": 6.215, "c": 7.377, "beta": 133.1}, "sites": [["Ga", "2a", 0, 0, 0], ["Ga", "2a", 0.0972, 0, 0.6761], ["Ga", "2a", 0.5184, 0, 0.0025], ["Ga", "4b", 0.2661, 0.2506, 0.5136], ["Ga", "4b", 0.3446, 0.2446, 0.1737], ["B", "2a", 0.5934, 0, 0.6744], ["N", "2a", 0.3287, 0, 0.0038], ["N", "2a", 0.4301, 0, 0.6711], ["N", "2a", 0.792, 0, 0.9683], ["N", "2a", 0.9101, 0, 0.6752], ["N", "4b", 0.0777, 0.2775, 0.5267], ["N", "4b", 0.1548, 0.2452, 0.1754]], "relaxed_in": "r²SCAN", "starting_structure": "an ordered model of a disordered alloy, made by putting other elements into a structure from the Materials Project or the Crystallography Open Database and relaxing it with the learned potential PET-OMat"}, "values": {"binding_energy_from_the_valence_band_top_eV": 1115.68, "binding_energy_shift_eV": -0.72, "initial_state_part_eV": -2.17, "screening_part_eV": 1.45, "binding_energy_from_the_valence_band_top_by_site_eV": {"Ga1": 1115.6, "Ga2": 1115.65, "Ga3": 1115.57, "Ga4": 1115.67, "Ga5": 1115.8}, "binding_energy_shift_by_site_eV": {"Ga1": -0.8, "Ga2": -0.75, "Ga3": -0.83, "Ga4": -0.73, "Ga5": -0.6}, "initial_state_part_by_site_eV": {"Ga1": -2.24, "Ga2": -2.19, "Ga3": -2.29, "Ga4": -2.18, "Ga5": -2.05}, "screening_part_by_site_eV": {"Ga1": 1.44, "Ga2": 1.44, "Ga3": 1.46, "Ga4": 1.45, "Ga5": 1.45}, "counted_from": "the valence band's top", "reference_counted_from": "the Fermi level"}, "ground_state": {"method": "r²SCAN", "program": "our DFT code", "energy_above_hull_meV_per_atom": 136, "magnetic_order": "none"}, "run_times": {"this_property": ["Our DFT code, r²SCAN DFPT permittivity and Born charges with their ground state (16 atoms, 108 k-points, further k-points of its own for the field's response): 20 s on 16 vCPUs (AMD EPYC).", "pydefect, image-charge correction: 2 s on 4 vCPUs (AMD EPYC).", "Its runs, timed or not, include those on its reference."]}}